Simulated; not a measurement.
{"property": "core-level binding energies and their shifts (XPS)", "surface": "bare Rh(111)", "species": "SiH3(NEt2) ((diethylamino)silane), after a reaction on the surface. It is split into C4H10NSi (bonded to the surface's Rh) and 3 × H (bonded to the surface's Rh). Within the adsorbate 3 Si–H bonds opened.", "structure_from": "r²SCAN+rVV10 in our DFT code relaxed it, after a search with a learned potential. That search was for the whole adsorbate and met this product on the way, so other products may lie lower, and the barrier to it wasn't calculated. In that functional it lies at -4.70 eV from the clean slab and the free adsorbate.", "series": ["Core levels of the products of the adsorption of the monoaminosilanes on bare Rh(111), changing the amino group", "Core levels of the products of the adsorption of SiH3(NEt2) on the close-packed faces of bare metals, changing the metal"], "slab": "The slab was cut from the bulk crystal, with 4 atomic layers. The lowest 2 are held at the bulk's places. Here its cell has 64 Rh, Si, 13 H, 4 C and N in all, on 0.99 nm², which makes 1.01 of the added species per nm².", "definition": "A binding energy is the energy that takes one electron out of that atom's core shell, with the other electrons relaxed and the nuclei held, as in the main line of an X-ray photoelectron spectrum (XPS). It counts from the Fermi level. For a shift from a gas, the clean face's work function is added. A shift is this line less the other, so that a positive one is a higher binding energy. Its initial-state part is the change in the depth of the shell's Kohn–Sham level without a hole, and its final-state part is the rest, which is negative where the hole is better screened. Satellites, multiplets and vibrations are left out.", "method": "Plane-wave PAW DFT in VASP 6.6.1, in r²SCAN, RPBE and PBEsol, all on that one structure, with a cutoff of 450 eV, real-space projectors, Gaussian smearing of 0.15 eV, a Γ-centred 3×3 mesh, and the Coulomb kernel cut off across the vacuum. The PAW files are Rh, Si_GW, H, C and N_GW. Each energy is the difference of two self-consistent total energies, with and without the hole (ΔSCF). The hole is spherical and has no spin, and the rest of the core is frozen. The runs have no spin. The electron goes to the Fermi level. Our own classical correction, for a charge and its mirror image with the calculated dipole, takes out the repulsion of the hole's periodic images. Charges are Bader's, from critic2, and count the hole's own. They're only a rough guide to a shift, since a hole makes its atom's basin swell, and the border between two atoms of one element moves easily. So a species' gain of Bader electrons overstates what the hole draws from the slab, most of all where its atom is bonded to the surface. A bond here is a distance within about 0.4 Å of the sum of two covalent radii. For H that is 0.3 Å, so a line's fragment may be named without an H that bridges to the surface.", "scale": "The calculation gives only differences, so each functional is made to match one measured line of each element, which no shift depends on: Si 2p3/2 at 107.1 eV in SiH4 gas (our estimate from the 107.3 eV that Ozaki et al., 2016 give for Si 2p, which we take for the doublet's centre); N 1s at 405.52 eV in NH3 gas (as given by Jana and Herbert, 2023); C 1s at 290.84 eV in CH4 gas (as given by Wang and Chong, 2025); Rh 3d5/2 at 307.2 eV from the Fermi level in rhodium (as given by the X-Ray Data Booklet).", "known_errors": "Our lab check was on faces of metals, clean and with atoms or small molecules. r²SCAN missed 19 measured shifts of the substrate's own top atoms by 0.07 eV on average, or 20% of their mean size (RPBE by 0.06 eV and PBEsol by 0.06 eV), and by 0.1 at most, and had the right sign in 15 of the 15 of 0.2 eV or more. It missed 34 binding energies by 0.20 eV on average, or 0.05% (RPBE by 0.26 eV and PBEsol by 0.27 eV), and by 0.7 at most. In a change of those from one species or surface to another it missed by 0.29 eV, or 23% of the changes' mean size. That met our own marks. It had no case like this one, with such a species on this sort of substrate, so these values' errors may be larger. On the molecules by which we chose the PAW files, r²SCAN's shifts differed on average from those of all-electron PySCF, whose whole core relaxes, by 0.18 eV for Si (7%; 6 molecules; 0.11 eV in the final-state part alone), 0.04 eV for N (1%; 8 molecules; 0.02 eV in the final-state part alone) and 0.05 eV for C (1%; 10 molecules; 0.03 eV in the final-state part alone). No all-electron calculation has tested the frozen core of Rh. In tests on Al, Cu or Ru, a line moved by 0.02 eV on average and 0.07 at most with the holes twice as far apart, at the same coverage (6 holes, in PBEsol); by 0.01 eV on average and 0.02 at most with a finer k-mesh (6 holes, in PBEsol); by 0.04 eV on average and 0.14 at most with a cutoff of 600 eV and exact projectors (6 holes, in r²SCAN). At the top of a tall species the holes' distance moved one by 0.11 eV. No thicker slab of a metal was tested. No shift of a surface species from a free molecule was checked against measurements, and such a one also has the error of the face's vacuum level. The lines are for this coverage, and include the field of the species in the other cells. In three PBEsol tests outside metals, a quarter of the coverage moved a line by 0.14 to 0.37 eV, or 14 to 27% of the species' change to the vacuum level. A line also depends on its structure: bonds 0.02 Å shorter moved one molecule's Hf 4f by 0.22 eV.", "substrate": {"about": "Its own lines are of a hole in a supercell of 64 atoms of the bulk crystal, at the slab's calculated lattice. The scales' crystals have lattices of their own, so even a pure metal's line can differ a little from the one that sets its scale.", "binding_energy_eV": {"Rh 3d5/2": {"r²SCAN": 307.22, "RPBE": 307.22, "PBEsol": 307.22}}, "clean_face's_work_function_eV": {"r²SCAN": 5.14, "RPBE": 4.97, "PBEsol": 5.29}, "work_function_with_the_species_in_r²SCAN_eV": 4.17}, "lines": [{"line": "Si 2p3/2", "atom": "Si1", "which_is": "Si in C4H10NSi, bonded to N, and to 3 Rh of the surface", "atoms_like_it_with_itself": 1, "bond_lengths_ang": {"N": [1.69], "surface Rh": [2.27, 2.28, 2.29]}, "height_over_the_clean_face's_outermost_heavy_atom_ang": 1.7, "binding_energy_eV": {"r²SCAN": 99.34, "RPBE": 99.4, "PBEsol": 99.48}, "shifts": [{"from": "free SiH3(NEt2)'s Si bonded to 3 H and N", "eV": {"r²SCAN": -2.07, "RPBE": -2.12, "PBEsol": -1.74}, "initial-state_part_in_r²SCAN_eV": 1.4, "final-state_part_in_r²SCAN_eV": -3.47}], "in_r²SCAN": {"bader_charge_without_and_with_the_hole_e": [1.83, 0.91], "species'_gain_of_bader_electrons_with_the_hole": 1.75, "correction_for_the_hole's_images_already_included_eV": 0.0}}, {"line": "N 1s", "atom": "N2", "which_is": "N in C4H10NSi, bonded to 2 C and Si", "atoms_like_it_with_itself": 1, "bond_lengths_ang": {"C": [1.46, 1.47], "Si": [1.69]}, "height_over_the_clean_face's_outermost_heavy_atom_ang": 3.4, "binding_energy_eV": {"r²SCAN": 398.06, "RPBE": 398.11, "PBEsol": 398.19}, "shifts": [{"from": "free SiH3(NEt2)'s N bonded to 2 C and Si", "eV": {"r²SCAN": -0.77, "RPBE": -0.84, "PBEsol": -0.65}, "initial-state_part_in_r²SCAN_eV": 1.56, "final-state_part_in_r²SCAN_eV": -2.33}], "in_r²SCAN": {"bader_charge_without_and_with_the_hole_e": [-1.57, -1.35], "species'_gain_of_bader_electrons_with_the_hole": 0.78, "correction_for_the_hole's_images_already_included_eV": -0.11}}, {"line": "C 1s", "atom": "C3", "which_is": "C in C4H10NSi, bonded to 2 H, N and C", "atoms_like_it_with_itself": 2, "bond_lengths_ang": {"H": [1.09, 1.1], "N": [1.47], "C": [1.52]}, "height_over_the_clean_face's_outermost_heavy_atom_ang": 4.0, "doubt": "With a hole in every cell the work function is under 2 eV, so the species probably draws too many electrons. In one such test, putting the holes twice as far apart cut those by 30%, and the line by 0.11 eV.", "binding_energy_eV": {"r²SCAN": 285.64, "RPBE": 285.67, "PBEsol": 285.6}, "shifts": [{"from": "free SiH3(NEt2)'s C bonded to 2 H, N and C", "eV": {"r²SCAN": -0.62, "RPBE": -0.68, "PBEsol": -0.54}, "initial-state_part_in_r²SCAN_eV": 1.05, "final-state_part_in_r²SCAN_eV": -1.67}], "in_r²SCAN": {"bader_charge_without_and_with_the_hole_e": [0.38, -0.73], "species'_gain_of_bader_electrons_with_the_hole": 0.56, "range_of_the_like_atoms'_initial-state_shifts_from_this_one_eV": [0.0, 0.11], "correction_for_the_hole's_images_already_included_eV": -0.2}}, {"line": "C 1s", "atom": "C4", "which_is": "C in C4H10NSi, bonded to 3 H and C", "atoms_like_it_with_itself": 2, "bond_lengths_ang": {"H": [1.09, 1.09, 1.09], "C": [1.52]}, "height_over_the_clean_face's_outermost_heavy_atom_ang": 4.0, "doubt": "With a hole in every cell the work function is under 2 eV, so the species probably draws too many electrons. In one such test, putting the holes twice as far apart cut those by 30%, and the line by 0.11 eV. The hole draws much of an electron from the slab, although it lies over 4 Å above the surface. That state may be weak in a spectrum, whose main line would then lie higher.", "binding_energy_eV": {"r²SCAN": 284.62, "RPBE": 284.68, "PBEsol": 284.54}, "shifts": [{"from": "free SiH3(NEt2)'s C bonded to 3 H and C", "eV": {"r²SCAN": -0.73, "RPBE": -0.8, "PBEsol": -0.68}, "initial-state_part_in_r²SCAN_eV": 0.85, "final-state_part_in_r²SCAN_eV": -1.58}], "in_r²SCAN": {"bader_charge_without_and_with_the_hole_e": [0.0, -1.1], "species'_gain_of_bader_electrons_with_the_hole": 0.46, "range_of_the_like_atoms'_initial-state_shifts_from_this_one_eV": [0.0, 0.11], "correction_for_the_hole's_images_already_included_eV": -0.23}}, {"line": "Rh 3d5/2", "atom": "Rh5", "which_is": "surface Rh bonded to H and 9 Rh, and to Si of the species", "atoms_like_it_with_itself": 3, "bond_lengths_ang": {"H": [1.78], "Rh": "2.67 to 2.76", "species Si": [2.28]}, "height_over_the_clean_face's_outermost_heavy_atom_ang": 0.1, "binding_energy_eV": {"r²SCAN": 307.04, "RPBE": 307.01, "PBEsol": 306.97}, "shifts": [{"from": "the substrate's own line", "eV": {"r²SCAN": -0.18, "RPBE": -0.21, "PBEsol": -0.24}, "initial-state_part_in_r²SCAN_eV": -0.44, "final-state_part_in_r²SCAN_eV": 0.26}], "in_r²SCAN": {"bader_charge_without_and_with_the_hole_e": [-0.31, -0.35], "correction_for_the_hole's_images_already_included_eV": 0.0}}, {"line": "Rh 3d5/2", "atom": "Rh6", "which_is": "surface Rh bonded to H and 9 Rh", "atoms_like_it_with_itself": 6, "bond_lengths_ang": {"H": [1.86], "Rh": "2.61 to 2.74"}, "height_over_the_clean_face's_outermost_heavy_atom_ang": 0.0, "binding_energy_eV": {"r²SCAN": 306.84, "RPBE": 306.83, "PBEsol": 306.82}, "shifts": [{"from": "the substrate's own line", "eV": {"r²SCAN": -0.38, "RPBE": -0.39, "PBEsol": -0.4}, "initial-state_part_in_r²SCAN_eV": -0.43, "final-state_part_in_r²SCAN_eV": 0.05}], "in_r²SCAN": {"bader_charge_without_and_with_the_hole_e": [-0.01, -0.13], "correction_for_the_hole's_images_already_included_eV": 0.0}}], "agreement_of_the_functionals": {"shifts_whose_sign_they_agree_on": 6, "shifts_whose_sign_they_disagree_on": 0, "their_mean_span": "0.15 eV, or 19% of the shifts' mean size"}, "clean_face's_top_atoms'_binding_energies_in_r²SCAN_eV": ["Rh bonded to 9 Rh, 0.0 Å deep: 306.79", "Rh bonded to 12 Rh, 2.2 Å deep: 307.41"], "structure": {"about": "In Å, with z along the outward normal. The atoms with lines are numbered, and the rest of the species and the slab's nearest atoms follow.", "cell_ang": [[10.714, 0.0, 0.0], [-5.357, 9.279, 0.0], [0.0, 0.0, 22.0]], "atoms": ["Si1 0.00 0.00 0.00", "N2 -0.15 0.11 1.68", "C3 -0.50 1.42 2.26", "C4 -2.00 1.67 2.32", "Rh5 1.39 -0.81 -1.62", "Rh6 6.67 -0.77 -1.70", "C -0.21 -1.01 2.62", "C 0.12 -2.35 1.98", "H -2.21 2.63 2.79", "H -2.51 0.89 2.89", "H -2.42 1.68 1.31", "H -0.03 2.20 1.65", "H -0.05 1.47 3.25", "H -1.21 -1.05 3.07", "H 0.50 -0.80 3.43", "H 1.11 -2.34 1.53", "H 0.10 -3.13 2.74", "H -0.61 -2.61 1.21", "H 2.70 -1.56 -0.68", "H 8.02 -1.57 -0.70", "Rh 0.01 1.58 -1.63", "Rh -1.37 -0.81 -1.65", "H 0.01 3.10 -0.70", "Rh 4.06 -0.78 -1.70", "Rh 5.38 -0.02 -3.88", "Rh 5.37 1.54 -1.73", "Rh 2.70 -3.14 -1.70", "Rh 5.37 -3.11 -1.72", "Rh 6.72 -2.34 -3.87", "Rh 8.01 1.55 -1.72", "Rh 8.06 -0.02 -3.88", "Rh 0.02 -3.15 -1.72", "Rh 1.35 -2.33 -3.87", "Rh 2.69 -0.02 -3.87", "Rh 2.73 1.55 -1.72", "Rh 0.02 -0.02 -3.85", "Rh 8.05 -3.15 -1.70"]}, "run_times": ["the ground state of a slab in VASP, in PBEsol and then RPBE and then r²SCAN (83 atoms): 1,209 s on 16 vCPUs (AMD EPYC).", "a core hole of a slab in VASP, in PBEsol and then RPBE and then r²SCAN, 6 runs (83 atoms): 2,040 to 2,846 s each on 16 vCPUs (AMD EPYC, Intel Xeon)."]}